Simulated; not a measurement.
{"formula": "CuZn2F6", "space_group": "P4_2/mnm", "property": "orbital make-up of the electronic states", "method": {"name": "r²SCAN+U (U = 3 eV on Cu), with Löwdin's projections of the states", "program": "our DFT code", "known_error": "In our tests on eleven compounds of Cr to Ni, VASP's U, which acts on other orbitals than our DFT code's, gave the d states 1 to 9 points more of the valence edge, in one made the lowest empty state another band's, and moved the d states' centre up by up to 0.4 eV and the anion's p down by up to 0.6 in the five where those were compared, while another choice of orbitals often changes a share by 10 to 60% of itself."}, "notes": ["Our DFT code projects the states on free atoms' orbitals, made orthogonal by Löwdin's method, and our own script averages over energy, so counts and shares are approximate.", "A shell's centre is the mean energy of the middle 80% of its filled states, over all its element's atoms, and its marks are the means around their 10% and 90% points. Its count includes its share of the bonds, so a formally empty shell has one too.", "What a shell has below the lowest energy that is counted, as in the 2s bands of N, O and F, is left out, so its count can be short.", "In our tests against measurement (in arXiv:1505.05245 and arXiv:2007.11150), r²SCAN put the d states of Zn and Cd 1.6 to 3.2 eV too high.", "Energies are from the valence-band top, and states are counted down to −12 eV, or −17 for Zn 3d. A shell may have gaps between its marks, so its centre is a mean and needn't be a level. Weight in a distant band can pull a mark far out, and the centre too.", "The U lowers the filled states of the shell that it acts on and raises the empty ones, so these figures depend on its size.", "The shares of the highest filled and the lowest empty state are means over any states that are degenerate with them. Those within 0.3 eV can differ, since a flatter band nearby can outweigh that state.", "The rest of the states lies in shells that aren't named, such as most elements' outer s, or in no orbital, as between the atoms. Most metals' empty p shells aren't projected on, so their neighbours' counts and shares take in part of that weight.", "The remaining notes are on the crystal's structure and ground state.", "In our tests on five chlorides and bromides, the gap in r²SCAN with a U was up to 1.5 eV too narrow. We have tested no fluoride, whose gap may be several eV too narrow.", "r²SCAN+U can choose the wrong magnetic order, or give one to a crystal that really has none."], "caution": "The crystal's structure or ground state is in some doubt; see the notes after the results.", "values": {"filled_shells": {"Cu 3d": {"electrons_per_atom": 9.1, "centre_eV": -3.0, "lower_mark_eV": -5.4, "upper_mark_eV": -0.9}, "Zn 3d": {"electrons_per_atom": 10.0, "centre_eV": -3.32, "lower_mark_eV": -5.1, "upper_mark_eV": -1.3}, "F 2p": {"electrons_per_atom": 5.8, "centre_eV": -3.26, "lower_mark_eV": -5.5, "upper_mark_eV": -1.2}}, "shares_within_0.3_eV_of_the_valence_band_top_percent": {"F 2p": 45, "Cu 3d": 44, "Zn 3d": 9, "the rest": 2}, "shares_within_0.3_eV_of_the_conduction_band_bottom_percent": {"Cu 3d": 81, "F 2p": 15, "the rest": 3}, "shares_of_the_highest_filled_state_percent": {"F 2p": 47, "Cu 3d": 41, "Zn 3d": 11, "the rest": 1}, "shares_of_the_lowest_empty_state_percent": {"Cu 3d": 81, "F 2p": 14, "the rest": 4}}, "structure": {"cell": {"a": 4.622, "c": 9.585}, "sites": [["Cu", "2a", 0, 0, 0], ["Zn", "4e", 0, 0, 0.3326], ["F", "4f", 0.2944, 0.2944, 0], ["F", "8j", 0.3006, 0.3006, 0.3316]], "relaxed_in": "r²SCAN+U (U = 3 eV on Cu)", "starting_structure": "a calculated one from the Alexandria database"}, "ground_state": {"method": "r²SCAN+U", "program": "our DFT code", "energy_above_hull_meV_per_atom": 12, "magnetic_order": "antiferromagnetic"}, "notes_on_the_results": {"notes": ["The remaining notes are on the crystal's structure and ground state.", "The electrons with a U may settle in several states, and this is the lowest that a search found in this cell."]}, "run_times": {"this_property": ["Our DFT code, r²SCAN+U single point with density of states (36 atoms, 54 k-points, 432-point k-mesh for the density of states, spin-polarised): 2.6 min on 16 vCPUs (AMD EPYC)."]}}